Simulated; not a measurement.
{"material": "amorphous SiO₂/largely crystalline HfO₂ with an oxide layer of Mg, at 3.6×10¹⁴ cations/cm²", "family": "thinner and thicker dipole layers between amorphous silica and largely crystalline hafnia", "design": {"dopant": "Mg", "codopant": null, "share": 50, "cations": 4}, "added_cations_1e14_per_cm2": {"Mg": 3.63}, "method": "Learned potentials made this structure. NEP89 quenched the two films, and PET-MAD relaxed them, and then, with every mass set to 25 u, melted the middle of the stack at 5000 K, held it at 3200 K for 4.5 ps, cooled it to 1400 K in 9 ps and then to 100 K, and relaxed it. r²SCAN at 500 eV (PAW, Γ point, dipole correction) then relaxed it for up to 12 steps, towards 0.12 eV/Å. Atoms tagged 0 stayed where the potentials put them, and those tagged 2 moved as one body. The undoped stacks' and crystalline oxides' values were calculated beforehand in the DFT code, with the same PAW files. A threshold shift is the vacuum step of a blank, which is the same stack with a layer of HfO₂, less this stack's. The blank's layer has as many cations as this one. What HSE06 adds to the blank is taken from a blank with eight. No cell was tested for whether bonds still join the silica to the hafnia.", "check_against_measurements": "At this dose the method failed its check. With La, Al and Y, mean shifts from the blank were 0.165 V off, where predicting no shift gives 0.166, though the three came out in the measured order. From the stack with no layer, which wasn't the check's zero, they were 0.05 V off. The measured values were interpolated or scaled from other doses, and the other elements and quantities are unchecked at this one. Measured with Mg alone, in other stacks: −0.2 V (Ritzenthaler et al., ICICDT 2015) and −0.5 V (Sato et al., VLSI Symposium 2008), both at unknown doses.", "limits": "There is no silicon channel, gate metal or fixed charge, and the layer was put at the interface by hand. The potentials have no explicit long-range electrostatics. PET-MAD's energies favour large dipoles more than r²SCAN's do, so it probably exaggerates differences between layers. The slab's free faces can set its gap. The melt's height is fixed by an assumed volume for each oxide, which the added thickness mostly repeats.", "note": "This is one small glass. Its step scatters from glass to glass by 0.6 to 1.2 V, depending on the layer, so only the mean of many is a prediction. A state's shares are as the DFT code divides it among the atoms, and another division would give other shares.", "zero_of_the_shifts": "The blank only adds HfO₂ to HfO₂, which should shift nothing, yet its vacuum step lies 0.21 ± 0.05 V from that of the stack with no layer, for an unknown cause. So the zero of these shifts is unsure by about that much, and those from the blank were mostly more negative than the measured ones.", "threshold_shift_of_all_cells_V": {"mean": -0.235, "standard_error": 0.078, "cells": 127, "mean_from_the_stack_with_no_layer": -0.021}, "r2SCAN": {"vacuum_step_hafnia_less_silica_eV": -0.515, "slab_gap_eV": 3.892, "highest_filled_state_shares": {"O": 0.95, "Si": 0.0, "Hf": 0.04, "Mg": 0.0}, "lowest_empty_state_shares": {"O": 0.44, "Si": 0.0, "Hf": 0.53, "Mg": 0.02}, "threshold_shift_V": 0.224, "largest_force_left_eV_per_angstrom": 0.096, "dopants": {"Mg": {"effective_coordination_number": 4.89, "oxygen_bond_angstrom": 2.09, "share_of_its_oxygens_on_Si": 0.25, "share_of_its_oxygens_on_Hf": 0.75}}, "Si_O_Si_bridges": 45, "oxygens_on_one_Si": 6, "O_O_bonds": 0}, "structure_from_the_learned_potentials": {"cell_angstrom": [10.5, 10.5, 27.0], "elements": "O O O O Si O O Si O Si O Si O O O O O Si Si O O Si Si Si O Si O O O Si O O O Si Si O O O Si O Si O O Si O Si O O Si O O O O O Si O O O O O O Si O Si Si O O O Si O O Si O O Hf O O O O O Hf O Hf Hf O O O Hf Hf O Hf Hf O O Hf Hf O O O O O O O O O Hf O O Hf Hf O O O O O O O Hf O O O Hf Hf Hf O Hf Hf O O O Hf O O O Hf O O O Hf O Hf O Hf O Mg Mg O Mg O Mg O O", "tags": "11101010110011101010101001111111010100000111000000000001100111001111000111221212221211212222211111112212122121221211212111211122221221122111212211111111", "positions_angstrom": [[6.806, 7.622, 12.102], [7.783, 8.097, 9.809], [9.604, 2.407, 12.083], [5.884, 2.443, 5.511], [0.59, 1.89, 11.536], [0.564, 1.267, 5.426], [7.108, 2.662, 12.47], [8.22, 1.629, 8.311], [9.054, 5.969, 9.012], [5.277, 7.151, 11.832], [4.979, 0.571, 7.277], [3.121, 4.092, 7.694], [4.263, 0.917, 12.125], [0.488, 9.165, 9.826], [3.918, 3.606, 13.456], [8.508, 2.124, 5.272], [9.128, 9.166, 11.785], [9.2, 8.319, 5.888], [1.618, 8.334, 9.011], [8.0, 7.351, 5.282], [5.574, 0.9, 9.86], [5.835, 0.018, 8.53], [8.217, 7.89, 11.363], [1.862, 1.843, 8.788], [3.276, 1.653, 5.642], [4.411, 7.986, 8.976], [8.245, 1.928, 9.911], [3.022, 4.877, 9.105], [1.611, 6.89, 9.738], [1.949, 5.402, 10.203], [8.335, 4.328, 10.873], [0.454, 4.783, 10.469], [7.012, 6.582, 7.559], [9.443, 5.41, 10.457], [3.934, 6.487, 6.181], [3.114, 8.899, 9.317], [9.583, 1.3, 7.508], [5.411, 6.386, 5.487], [4.66, 1.943, 6.461], [0.157, 7.94, 5.239], [6.974, 6.236, 5.958], [0.727, 0.304, 11.845], [3.139, 1.67, 9.741], [8.194, 2.785, 11.288], [1.915, 0.639, 7.697], [9.534, 1.0, 5.904], [1.792, 3.168, 7.826], [2.84, 7.321, 5.322], [8.152, 7.243, 8.52], [7.395, 0.229, 8.123], [2.162, 9.77, 5.436], [4.149, 7.168, 7.623], [7.429, 4.682, 5.64], [3.195, 5.057, 6.406], [1.643, 8.293, 5.819], [4.705, 3.284, 10.974], [4.836, 7.106, 10.269], [9.048, 9.944, 5.637], [7.467, 2.858, 7.553], [6.76, 9.992, 13.422], [5.175, 5.607, 12.355], [4.428, 1.659, 10.725], [4.41, 3.12, 7.55], [1.981, 0.748, 6.051], [4.142, 4.375, 12.034], [0.666, 1.998, 9.904], [5.632, 8.96, 8.675], [1.617, 2.636, 12.513], [7.337, 3.072, 5.945], [9.196, 7.953, 7.491], [1.437, 8.235, 7.416], [0.222, 9.338, 11.431], [9.797, 0.537, 14.178], [0.551, 8.205, 18.134], [2.26, 0.424, 21.333], [0.508, 6.822, 21.757], [2.696, 6.888, 17.088], [2.264, 9.671, 19.749], [7.527, 3.543, 17.898], [5.761, 9.678, 19.745], [9.259, 0.425, 21.331], [5.76, 7.151, 19.946], [5.707, 8.166, 17.038], [5.76, 0.428, 21.33], [8.397, 8.218, 15.425], [4.394, 8.028, 15.254], [5.76, 1.901, 19.94], [9.387, 4.126, 17.35], [7.511, 8.265, 20.229], [7.511, 4.382, 21.702], [5.76, 5.677, 21.334], [0.512, 3.01, 20.231], [4.012, 4.382, 21.706], [0.485, 3.038, 17.999], [9.219, 8.3, 17.203], [8.052, 10.167, 14.922], [6.18, 9.777, 15.933], [5.443, 6.119, 17.031], [9.24, 6.63, 11.517], [4.617, 1.182, 14.725], [0.51, 4.38, 21.702], [9.261, 7.146, 19.936], [9.676, 3.747, 15.483], [7.513, 6.825, 21.756], [2.009, 0.364, 17.056], [7.511, 3.014, 20.228], [2.26, 7.143, 19.943], [2.598, 10.045, 14.102], [4.009, 8.263, 20.233], [1.204, 6.232, 16.17], [7.511, 9.632, 21.704], [0.509, 9.63, 21.7], [2.134, 4.393, 16.131], [2.26, 1.893, 19.941], [5.613, 3.916, 15.58], [4.176, 8.689, 18.126], [4.008, 6.823, 21.761], [5.673, 4.203, 17.541], [9.262, 1.896, 19.942], [1.237, 8.418, 15.539], [4.008, 3.07, 17.94], [2.435, 8.073, 13.686], [4.01, 3.014, 20.231], [5.011, 9.78, 14.201], [9.854, 6.093, 17.053], [2.288, 8.943, 17.624], [2.26, 5.674, 21.334], [5.76, 4.429, 19.747], [4.01, 1.573, 21.757], [4.012, 9.632, 21.706], [2.202, 2.56, 17.097], [7.509, 1.575, 21.755], [9.258, 9.674, 19.746], [2.2, 6.14, 14.347], [5.922, 2.542, 14.195], [9.261, 4.423, 19.745], [0.51, 1.572, 21.76], [9.702, 10.146, 16.555], [0.855, 0.07, 15.308], [7.45, 8.173, 18.06], [9.26, 5.676, 21.328], [7.504, 1.711, 15.042], [0.511, 8.26, 20.228], [2.263, 4.422, 19.75], [1.991, 3.895, 14.122], [2.989, 1.471, 13.474], [4.271, 8.156, 12.673], [9.155, 2.415, 14.167], [1.09, 8.285, 12.311], [3.993, 6.058, 15.655], [1.744, 2.002, 15.15], [2.757, 5.159, 11.597]]}, "structure_after_r2SCAN": {"cell_angstrom": [10.5, 10.5, 27.0], "elements": "O O O O Si O O Si O Si O Si O O O O O Si Si O O Si Si Si O Si O O O Si O O O Si Si O O O Si O Si O O Si O Si O O Si O O O O O Si O O O O O O Si O Si Si O O O Si O O Si O O Hf O O O O O Hf O Hf Hf O O O Hf Hf O Hf Hf O O Hf Hf O O O O O O O O O Hf O O Hf Hf O O O O O O O Hf O O O Hf Hf Hf O Hf Hf O O O Hf O O O Hf O O O Hf O Hf O Hf O Mg Mg O Mg O Mg O O", "tags": "11101010110011101010101001111111010100000111000000000001100111001111000111221212221211212222211111112212122121221211212111211122221221122111212211111111", "positions_angstrom": [[6.879, 7.464, 12.099], [7.815, 8.085, 9.824], [9.621, 2.296, 12.049], [5.884, 2.443, 5.511], [0.613, 1.797, 11.502], [0.564, 1.267, 5.426], [7.07, 2.581, 12.301], [8.22, 1.629, 8.311], [9.042, 5.944, 8.982], [5.337, 7.057, 11.802], [4.979, 0.571, 7.277], [3.121, 4.092, 7.694], [4.446, 1.044, 12.13], [0.468, 9.105, 9.803], [3.852, 3.535, 13.458], [8.508, 2.124, 5.272], [9.177, 9.092, 11.822], [9.2, 8.319, 5.888], [1.615, 8.287, 9.009], [8.0, 7.351, 5.282], [5.59, 0.971, 9.81], [5.835, 0.018, 8.53], [8.272, 7.822, 11.366], [1.862, 1.843, 8.788], [3.276, 1.653, 5.642], [4.432, 7.939, 9.0], [8.304, 1.896, 9.882], [3.047, 4.871, 9.096], [1.555, 6.828, 9.682], [1.952, 5.368, 10.181], [8.395, 4.286, 10.863], [0.473, 4.704, 10.396], [7.012, 6.582, 7.559], [9.482, 5.366, 10.408], [3.934, 6.487, 6.181], [3.114, 8.808, 9.382], [9.583, 1.3, 7.508], [5.411, 6.386, 5.487], [4.66, 1.943, 6.461], [0.157, 7.94, 5.239], [6.974, 6.236, 5.958], [0.794, 0.216, 11.79], [3.132, 1.674, 9.763], [8.24, 2.741, 11.244], [1.915, 0.639, 7.697], [9.534, 1.0, 5.904], [1.792, 3.168, 7.826], [2.84, 7.321, 5.322], [8.152, 7.243, 8.52], [7.395, 0.229, 8.123], [2.162, 9.77, 5.436], [4.149, 7.168, 7.623], [7.429, 4.682, 5.64], [3.195, 5.057, 6.406], [1.643, 8.293, 5.819], [4.674, 3.365, 10.929], [4.926, 6.997, 10.227], [9.048, 9.944, 5.637], [7.467, 2.858, 7.553], [6.868, 9.916, 13.317], [5.13, 5.571, 12.436], [4.47, 1.741, 10.693], [4.41, 3.12, 7.55], [1.981, 0.748, 6.051], [4.084, 4.349, 12.08], [0.652, 1.946, 9.876], [5.616, 8.969, 8.726], [1.634, 2.531, 12.48], [7.337, 3.072, 5.945], [9.196, 7.953, 7.491], [1.437, 8.235, 7.416], [0.262, 9.254, 11.419], [9.998, 0.366, 14.124], [0.957, 7.77, 17.863], [2.65, 0.01, 21.089], [0.898, 6.409, 21.513], [3.159, 6.666, 16.872], [2.654, 9.257, 19.505], [7.914, 3.251, 17.57], [6.151, 9.264, 19.501], [9.649, 0.012, 21.087], [6.15, 6.737, 19.702], [6.056, 7.865, 16.834], [6.15, 0.014, 21.085], [8.665, 8.051, 15.218], [4.747, 7.755, 15.088], [6.15, 1.487, 19.695], [9.775, 3.84, 17.137], [7.901, 7.851, 19.985], [7.901, 3.969, 21.458], [6.15, 5.264, 21.09], [0.902, 2.597, 19.987], [4.402, 3.968, 21.462], [0.802, 2.655, 17.803], [9.564, 8.023, 16.982], [8.221, 9.987, 14.778], [6.435, 9.584, 15.831], [5.82, 5.827, 16.849], [9.321, 6.584, 11.472], [4.73, 0.981, 14.736], [0.9, 3.967, 21.458], [9.651, 6.732, 19.692], [10.197, 3.535, 15.23], [7.903, 6.411, 21.512], [2.329, 0.108, 16.93], [7.901, 2.601, 19.984], [2.65, 6.73, 19.699], [2.793, 9.85, 13.994], [4.399, 7.849, 19.989], [1.56, 6.037, 16.141], [7.901, 9.219, 21.46], [0.899, 9.216, 21.456], [2.381, 4.164, 16.127], [2.65, 1.48, 19.697], [5.769, 3.751, 15.329], [4.553, 8.426, 17.917], [4.398, 6.41, 21.517], [6.044, 3.914, 17.312], [9.652, 1.483, 19.697], [1.466, 8.225, 15.406], [4.422, 2.736, 17.738], [2.529, 7.885, 13.568], [4.4, 2.6, 19.987], [5.152, 9.591, 14.163], [10.115, 5.804, 16.856], [2.676, 8.688, 17.427], [2.65, 5.26, 21.09], [6.15, 4.015, 19.503], [4.4, 1.16, 21.513], [4.402, 9.218, 21.462], [2.575, 2.289, 16.97], [7.899, 1.161, 21.51], [9.648, 9.26, 19.502], [2.33, 5.962, 14.255], [6.016, 2.284, 14.024], [9.651, 4.009, 19.501], [0.9, 1.158, 21.516], [9.963, 9.923, 16.49], [1.062, -0.133, 15.256], [7.817, 7.814, 17.837], [9.65, 5.263, 21.084], [7.67, 1.579, 14.863], [0.901, 7.846, 19.984], [2.653, 4.009, 19.506], [1.809, 3.661, 14.195], [3.091, 1.362, 13.445], [4.357, 8.129, 12.552], [9.36, 2.227, 14.09], [1.149, 8.184, 12.249], [4.385, 5.68, 15.372], [1.944, 1.772, 15.075], [2.747, 5.183, 11.58]]}, "run_times": ["melt and quench of 2 cells with the learned potential PET-MAD, 64 runs (152 atoms): 2,771 to 5,399 s each on 4 vCPUs (AMD EPYC, Intel Xeon).", "r²SCAN relaxation, 128 runs (152 atoms): 72 to 537 s each on 16 vCPUs (AMD EPYC, Intel Xeon).", "HSE06 single point, 4 runs (152 atoms): 340 to 747 s each on 16 vCPUs (AMD EPYC, Intel Xeon)."]}